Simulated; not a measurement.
{"formula": "Tl3AsSe3", "space_group": "R3m", "property": "the elastic constants, and the bulk, shear and Young's moduli", "method": {"name": "small strains, starting from the crystal as relaxed in revPBE+D3", "program": "our DFT code", "run_in": "revPBE+D3", "as_run": ["Our DFT code strained the relaxed crystal, in revPBE+D3."], "in_general": "The cell is strained slightly along each independent direction, its atoms are relaxed, and the elastic constants are read from the stresses, in the ground state's own method and magnetic order. The moduli are Hill's means for a dense polycrystal at 0 K. They say how a perfect crystal gives at first, and nothing of when it yields or breaks. Our DFT code, VASP or ABINIT gives the forces and stresses, and our own scripts fit the constants to them. Outside our DFT code they also relax the atoms, and they correct VASP's stress for its cutoff."}, "notes": ["Our DFT code strained the relaxed crystal, in revPBE+D3."], "values": {"bulk_modulus_in_GPa": 24, "shear_modulus_in_GPa": 10, "Young's_modulus_in_GPa": 25}, "structure": {"cell": {"a": 9.807, "c": 7.112}, "sites": [["Tl", "9b", 0.1262, 0.8738, 0], ["As", "3a", 0, 0, 0.5943], ["Se", "9b", 0.1274, 0.8726, 0.443]], "relaxed_in": "revPBE+D3", "starting_structure": "a calculated one from the Materials Project"}, "notes_on_the_results": {"notes": ["Elastic constants in GPa (atoms relaxed under strains of about 1%, x along a and y in the plane of a and b): C₁₁ = 37.0, C₁₂ = 13.9, C₁₃ = 18.9, C₃₃ = 35.5, C₄₄ = 8.9, C₁₄ = 1.3.", "A polycrystal, by Hill's mean: bulk modulus 23.6 GPa, shear modulus 9.5 GPa, Young's modulus 25.2 GPa, Poisson's ratio 0.32."]}, "run_times": {"this_calculation": ["Our DFT code, revPBE+D3 relaxation in a fixed cell for the elastic constants, 4 runs (7 atoms, 11×11×11 k-mesh): from 60 s (5 steps) to 2.1 min (6 steps) on 16 vCPUs, summing to 5.7 min."]}}